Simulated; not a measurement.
{"formula": "SrHgNiF6", "space_group": "P-31c", "property": "band gap", "method": {"name": "HSE06, without phonons or spin–orbit coupling, but for the values that name the coupling", "program": "dft", "known_error": "In our tests on 44 magnetic insulators of 3d metals, HSE06 missed the measured gap, mostly an edge of absorption, by 0.7 eV on average, and was usually too wide."}, "notes": ["The least direct gap is taken within one spin.", "Excitations within a partly filled d shell can absorb light far below this gap.", "That is with the moments along c, and is only an estimate, since a magnet's band edges may be other states in the two methods.", "The remaining notes are on the crystal's structure and ground state.", "r²SCAN+U can choose the wrong magnetic order, or give one to a crystal that really has none."], "caution": "The crystal's structure or ground state is in some doubt; see the notes after the results.", "structure": {"cell": {"a": 5.66, "c": 10.087}, "sites": [["Sr", "2b", 0, 0, 0], ["Hg", "2c", "1/3", "2/3", 0.25], ["Ni", "2d", "2/3", "1/3", 0.25], ["F", "12i", 0.0395, 0.3715, 0.6384]], "relaxed_in": "r²SCAN+U (U = 2.4 eV on Ni)", "starting_structure": "a calculated one from the Alexandria database"}, "values": {"band_gap_eV": 4.14, "gap_type": "between opposite spins", "valence_top_at": "M", "conduction_bottom_at": "Γ", "least_direct_gap_eV": 4.21, "least_direct_gap_at": "Γ", "band_gap_with_spin_orbit_eV": 4.12, "sizes_of_the_largest_moments_within_atomic_spheres_μB": {"Ni": 1.76}}, "ground_state": {"method": "r²SCAN+U", "program": "dft", "energy_above_hull_meV_per_atom": 53, "band_gap_eV": 3.18, "band_gap_with_spin_orbit_eV": 3.16, "magnetic_order": "ferromagnetic", "kind_of_order_is_decided_in_this_method": false}, "notes_on_the_results": {"notes": ["The valence top is in the minority spin, and the conduction bottom in the other.", "The gap with spin–orbit coupling is HSE06's, less the 0.02 eV that the coupling takes from the gap in r²SCAN+U on this structure.", "The remaining notes are on the crystal's structure and ground state.", "The magnetic order is undecided, since the lowest states are too close to rank with confidence."]}, "run_times": {"this_property": ["HSE06 single point (18 atoms, 32 k-points, spin-polarised): 43 s on 16 vCPUs (Intel Xeon)."]}}